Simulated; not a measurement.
{"conductor": "MoP (WC type)", "space_group": "P-6m2 (187)", "shape": "a free-standing (10-10) film whose faces are the two unlike sides of one cut, with the upper ending in P", "atoms_in_the_bare_cut's_repeat": "Mo3P3", "cover_on_the_upper_face": "Cl", "nominal_thickness_nm_at_r²SCAN's_lattice": 0.84, "series": ["The (10-10) films of MoP (WC type) whose faces are the two unlike sides of one cut, with the upper ending in P, with Cl on the upper face", "Covers on the 0.84 nm (10-10) film of MoP (WC type) whose faces are the two unlike sides of one cut, with the upper ending in P"], "about": "The ballistic conductance counts the channels that are open along the current, with the atoms at rest. It's the most that this perfect periodic structure could pass, with ideal contacts, and isn't a resistivity: a real line conducts far less once it's longer than a mean free path, and roughness can scatter its surface's states most.", "method": "Plane-wave PAW DFT in VASP, in r²SCAN, PBEsol, RPBE and PBEsol+SOC, at 450 eV, with the datasets P, Cl and Mo_pv, about 13 Å of vacuum and no dipole correction. The structure is r²SCAN's, and in PBEsol and RPBE it's scaled evenly to that method's own bulk volume, without being relaxed again. PBEsol+SOC adds spin–orbit coupling to PBEsol's converged potential, without further self-consistency. The self-consistent run, which gives the work function, has a Gaussian smearing of 0.06 eV, and k-points that span 60 Å or more. In its fixed potential we took the bands and their slopes at 1522 k-points in r²SCAN, on a mesh that is 3 times as fine near the Fermi level. Our own script then continued each level linearly across its cell of that mesh, found the chemical potential at 300 K, and averaged the number of open channels over the electrons' energies. The bulk's values are calculated likewise, along the same direction. The nominal thickness is that of a layer that holds the conductor's atoms at the bulk's mean volume for an atom. The adsorption energy is over the bare film and half of a molecule of Cl2, at 0 K and with no zero-point energy, so a negative one binds. 1 fΩ m² is 10⁻¹⁵ Ω m², and one quantum is 77.5 µS.", "structure_found_by": "It's a flat cut through the crystal. It keeps r²SCAN's bulk lattice along its plane, in the shortest repeat. PBEsol relaxed all its atoms, both as cut and from a shaken start with no symmetry. The shaken one ended no lower, to within 4 meV, so r²SCAN then relaxed the other. Longer repeats and other packings weren't searched, so it needn't be the lowest form, and a real film might reconstruct or break up. One Cl atom in each repeat was then set on the upper face at 6 places in turn, and the whole film was shaken and relaxed in PBEsol. Those ended up to 0.63 eV apart, and r²SCAN relaxed the lowest, in any symmetry that it nearly had and that cost it no energy. Other coverages, other orders and starts beneath the face weren't tried. The cover has one atom in each repeat of the bare film, or 9.7 per nm². It's perfectly ordered, so it changes the bands but scatters nothing. Its atoms lie 3.2 Å apart, in rows that are 3.2 Å apart and run at 0° to [0001] and 90° to [1-210]. r²SCAN's relaxation has 0.1 eV of smearing, and k-points that span 40 Å or more. With those it also tried a start with parallel moments and one with mixed signs. No moment of 0.1 μB stayed that lowers the cell by 3 meV, so the final runs start with no spin.", "tests": "Our sums gave free electrons' exact conductance within 1% in one, two and three dimensions, but they can miscount at a node or a small gap, usually upwards, unless the mesh there is very fine. Several metals' bulk conductances are within about 1% of those that a second code, our DFT code, gave by another method, and CoSi's and CuAl2's within 3%. A finer mesh moved most tested bulks' by at most about 1%. In seven films, of Cu, Ru, Mo, NiAl, MoP, CoSi and NbAs, a cutoff of 600 eV, 5 Å more vacuum, denser k-points or a finer mesh for the bands moved r²SCAN's conductance by at most 1.1%, its excess energy by 0.4% and its work function by 0.03 eV (0.7%). ", "lab_check": "The conductance hasn't been checked against measurements. The work functions missed our check, on 24 clean faces of ten elements, in films of 1.5 nm or more, against Derry, Kern and Worth's recommended values (as arXiv:1902.07811 quotes them). On average r²SCAN's were 0.28 eV (5.9%) off, PBEsol's 0.20 eV (4.2%) and RPBE's 0.41 eV (8.7%), mostly too low, where our mark was 5%. Their changes between faces were 38 to 43% off, against a mark of 35%, though about 89% had the right sign.", "results": {"r²SCAN": {"ballistic_conductance_along": {"[0001]": {"in_quanta_of_2e2_over_h_per_nm_of_width": 7.25, "per_area_of_the_cross_section_per_fOhm_m2": 0.668, "the_bulk's_per_fOhm_m2": 0.734, "over_the_bulk's": 0.91, "over_the_bare_film's": 0.896, "quanta_with_the_chemical_potential_shifted_by_eV": {"-0.2": 7.22, "-0.1": 8.13, "+0.1": 6.75, "+0.2": 5.7}, "conductivity_over_the_bulk's_if_all_states_had_one_lifetime": 0.475}, "[1-210]": {"in_quanta_of_2e2_over_h_per_nm_of_width": 7.1, "per_area_of_the_cross_section_per_fOhm_m2": 0.654, "the_bulk's_per_fOhm_m2": 0.6, "over_the_bulk's": 1.09, "over_the_bare_film's": 0.933, "quanta_with_the_chemical_potential_shifted_by_eV": {"-0.2": 6.09, "-0.1": 6.39, "+0.1": 7.68, "+0.2": 6.74}, "conductivity_over_the_bulk's_if_all_states_had_one_lifetime": 0.669}}, "density_of_states_at_the_chemical_potential_per_eV_and_atom_of_the_conductor": 0.656, "the_bulk's_density_of_states": 0.369, "mean_of_the_two_faces'_work_functions_eV": 4.55, "adsorption_energy_eV_per_atom": -1.23}, "PBEsol": {"lengths_scaled_by": 0.993, "ballistic_conductance_along": {"[0001]": {"in_quanta_of_2e2_over_h_per_nm_of_width": 7.92, "per_area_of_the_cross_section_per_fOhm_m2": 0.735, "the_bulk's_per_fOhm_m2": 0.758, "over_the_bulk's": 0.969, "over_the_bare_film's": 0.9, "quanta_with_the_chemical_potential_shifted_by_eV": {"-0.2": 7.31, "-0.1": 8.33, "+0.1": 6.98, "+0.2": 6.11}, "conductivity_over_the_bulk's_if_all_states_had_one_lifetime": 0.526}, "[1-210]": {"in_quanta_of_2e2_over_h_per_nm_of_width": 7.53, "per_area_of_the_cross_section_per_fOhm_m2": 0.699, "the_bulk's_per_fOhm_m2": 0.628, "over_the_bulk's": 1.11, "over_the_bare_film's": 0.955, "quanta_with_the_chemical_potential_shifted_by_eV": {"-0.2": 6.5, "-0.1": 6.74, "+0.1": 8.06, "+0.2": 7.11}, "conductivity_over_the_bulk's_if_all_states_had_one_lifetime": 0.696}}, "density_of_states_at_the_chemical_potential_per_eV_and_atom_of_the_conductor": 0.694, "the_bulk's_density_of_states": 0.384, "mean_of_the_two_faces'_work_functions_eV": 4.61, "adsorption_energy_eV_per_atom": -1.22}, "RPBE": {"lengths_scaled_by": 1.0061, "ballistic_conductance_along": {"[0001]": {"in_quanta_of_2e2_over_h_per_nm_of_width": 7.55, "per_area_of_the_cross_section_per_fOhm_m2": 0.692, "the_bulk's_per_fOhm_m2": 0.737, "over_the_bulk's": 0.939, "over_the_bare_film's": 0.903, "quanta_with_the_chemical_potential_shifted_by_eV": {"-0.2": 6.92, "-0.1": 8.21, "+0.1": 6.88, "+0.2": 5.73}, "conductivity_over_the_bulk's_if_all_states_had_one_lifetime": 0.504}, "[1-210]": {"in_quanta_of_2e2_over_h_per_nm_of_width": 7.33, "per_area_of_the_cross_section_per_fOhm_m2": 0.672, "the_bulk's_per_fOhm_m2": 0.604, "over_the_bulk's": 1.11, "over_the_bare_film's": 0.967, "quanta_with_the_chemical_potential_shifted_by_eV": {"-0.2": 6.21, "-0.1": 6.57, "+0.1": 7.81, "+0.2": 6.76}, "conductivity_over_the_bulk's_if_all_states_had_one_lifetime": 0.702}}, "density_of_states_at_the_chemical_potential_per_eV_and_atom_of_the_conductor": 0.721, "the_bulk's_density_of_states": 0.408, "mean_of_the_two_faces'_work_functions_eV": 4.42, "adsorption_energy_eV_per_atom": -0.84}, "PBEsol+SOC": {"lengths_scaled_by": 0.993, "ballistic_conductance_along": {"[0001]": {"in_quanta_of_2e2_over_h_per_nm_of_width": 7.83, "per_area_of_the_cross_section_per_fOhm_m2": 0.727, "the_bulk's_per_fOhm_m2": 0.757, "over_the_bulk's": 0.96, "over_the_bare_film's": 0.906, "quanta_with_the_chemical_potential_shifted_by_eV": {"-0.2": 7.24, "-0.1": 8.22, "+0.1": 6.93, "+0.2": 6.11}, "conductivity_over_the_bulk's_if_all_states_had_one_lifetime": 0.52}, "[1-210]": {"in_quanta_of_2e2_over_h_per_nm_of_width": 7.48, "per_area_of_the_cross_section_per_fOhm_m2": 0.694, "the_bulk's_per_fOhm_m2": 0.627, "over_the_bulk's": 1.11, "over_the_bare_film's": 0.956, "quanta_with_the_chemical_potential_shifted_by_eV": {"-0.2": 6.43, "-0.1": 6.69, "+0.1": 7.93, "+0.2": 7.06}, "conductivity_over_the_bulk's_if_all_states_had_one_lifetime": 0.684}}, "density_of_states_at_the_chemical_potential_per_eV_and_atom_of_the_conductor": 0.691, "the_bulk's_density_of_states": 0.385}}, "agreement_on_the_conductance_per_area": {"[0001]": {"range_across_methods_as_percent_of_their_mean": 9, "it_is": "below the bulk's in every method"}, "[1-210]": {"range_across_methods_as_percent_of_their_mean": 7, "it_is": "above the bulk's in every method"}}, "inside_the_film": {"about": "In r²SCAN. The shares of the conductance along [0001] weigh each state by its projections on the atoms' spheres, which favour d orbitals.", "layers": 6, "spacings_of_the_top_layers_in_the_bulk_and_here_A": [[0.934, 1.053], [1.868, 1.861], [0.934, 0.955]], "the_cover": {"atoms_per_nm2": 9.7, "height_over_the_conductor's_highest_atom_A": 2.04, "bonds_within_1.25_times_its_shortest_A": {"P": [2.04]}, "percent_of_the_conductance": 1.4}, "percent_of_the_conductance_by_layer_from_the_top": [["P", 1.5], ["Mo", 37.7], ["P", 2.0], ["Mo", 15.9], ["P", 2.3], ["Mo", 39.3]]}, "structure_in_r²SCAN": {"repeat_A": [[3.1801, 0.0, 0.0], [0.0, 3.2359, 0.0]], "currents'_directions": {"[0001]": [1.0, 0.0, 0.0], "[1-210]": [0.0, -1.0, 0.0]}, "atoms_A": [["Mo", 3.146, -0.108, 7.61], ["P", 1.556, -1.726, 8.25], ["Mo", 3.146, -1.726, 10.156], ["P", 1.556, -0.108, 11.111], ["Mo", 3.146, -0.108, 12.971], ["P", 1.556, -1.726, 14.024], ["Cl", 1.556, 1.51, 16.063]]}, "notes_on_the_results": {"doubts": ["Cl atoms this close in their rows probably repel one another, so they bind more weakly than in a sparser cover, and their overlap may be much of the change in conductance."]}, "run_times": ["r²SCAN relaxation of a bulk crystal, in VASP, 2 runs (2 atoms): 23 to 80 s each on 16 vCPUs (AMD EPYC).", "r²SCAN bands of a bulk crystal, in VASP (2 atoms): 307 s on 16 vCPUs (AMD EPYC).", "PBEsol relaxation of a bulk crystal, in VASP, 2 runs (2 atoms): 12 to 25 s each on 16 vCPUs (AMD EPYC).", "PBEsol bands of a bulk crystal, in VASP (2 atoms): 85 s on 16 vCPUs (Intel Xeon).", "RPBE relaxation of a bulk crystal, in VASP, 2 runs (2 atoms): 9 to 28 s each on 16 vCPUs (AMD EPYC).", "RPBE bands of a bulk crystal, in VASP (2 atoms): 112 s on 16 vCPUs (AMD EPYC).", "PBEsol bands with spin–orbit coupling of a bulk crystal, in VASP (2 atoms): 344 s on 16 vCPUs (AMD EPYC).", "PBEsol relaxation of a film, in VASP, 9 runs (6 to 7 atoms): 37 to 798 s each on 16 vCPUs (AMD EPYC, Intel Xeon).", "r²SCAN relaxation of a film, in VASP, 2 runs (6 to 7 atoms): 320 to 445 s each on 16 vCPUs (AMD EPYC).", "r²SCAN single point of a film, in VASP, 5 runs (6 to 7 atoms): 205 to 553 s each on 16 vCPUs (AMD EPYC, Intel Xeon).", "r²SCAN bands of a film, in VASP, 2 runs (6 to 7 atoms): 2,144 to 4,760 s each on 16 vCPUs (AMD EPYC).", "r²SCAN single point of a bulk crystal, in VASP (2 atoms): 281 s on 16 vCPUs (Intel Xeon).", "PBEsol bands of a film, in VASP, 2 runs (6 to 7 atoms): 1,419 to 1,449 s each on 16 vCPUs (AMD EPYC).", "PBEsol single point of a bulk crystal, in VASP (2 atoms): 63 s on 16 vCPUs (Intel Xeon).", "RPBE bands of a film, in VASP, 2 runs (6 to 7 atoms): 1,060 to 1,268 s each on 16 vCPUs (AMD EPYC, Intel Xeon).", "RPBE single point of a bulk crystal, in VASP (2 atoms): 49 s on 16 vCPUs (Intel Xeon).", "PBEsol bands with spin–orbit coupling of a film, in VASP, 2 runs (6 to 7 atoms): 5,940 to 7,472 s each on 16 vCPUs (Intel Xeon).", "r²SCAN relaxation of a molecule, in VASP, 2 runs (2 atoms): 20 to 36 s each on 16 vCPUs (Intel Xeon).", "r²SCAN single point of a molecule, in VASP (2 atoms): 18 s on 16 vCPUs (AMD EPYC).", "PBEsol single point of a film, in VASP (6 atoms): 73 s on 16 vCPUs (Intel Xeon).", "PBEsol relaxation of a molecule, in VASP, 2 runs (2 atoms): 10 to 11 s each on 16 vCPUs (Intel Xeon).", "PBEsol single point of a molecule, in VASP (2 atoms): 6 s on 16 vCPUs (Intel Xeon).", "RPBE single point of a film, in VASP (6 atoms): 118 s on 16 vCPUs (AMD EPYC).", "RPBE relaxation of a molecule, in VASP, 2 runs (2 atoms): 8 to 14 s each on 16 vCPUs (AMD EPYC).", "RPBE single point of a molecule, in VASP (2 atoms): 9 s on 16 vCPUs (AMD EPYC)."]}